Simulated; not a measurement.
{"material": "amorphous Ga₀.₈In₀.₂O₁.₂₉N₀.₁₄ on 4H-SiC", "family": "amorphous insulators on GaN and silicon carbide", "design": {"channel": "4H-SiC", "host": "Ga", "guest": "In", "share": 0.2, "nitrogen": 0.1}, "what": "one periodic stack of amorphous Ga₀.₈In₀.₂O₁.₂₉N₀.₁₄ and 4H-SiC(0001), with two interfaces", "formula": "Ga40In10C120H24N8O75Si120", "method": "Quenched from the melt with the learned potential PET-MAD, and partly relaxed in r²SCAN with the channel's inner planes held. The barriers use this stack's line-up, HSE06 edges for the channel, and dielectric-dependent PBE0 edges for the vibrating glass. The channel is two mirrored halves, whose backs are capped with hydrogen and face each other across a gap.", "check_against_measurements": {"summary": "Barriers for holes were compared with 18 photoemission values from three groups, mostly of simple oxides on GaN. A change of insulator within one group's values was 0.63 eV off, against 1.03 eV for predicting no change, but among the metal oxides alone it was hardly better than predicting no change. Barriers for electrons failed the same check (1.6 eV off, no better than no change), and oxynitrides, the interface's own dipole and the other properties are unchecked.", "properties": {"barrier for holes": {"bar": "missed, with an error in a change of 0.63 eV, where 0.5 was allowed and predicting no change gives 1.03", "least_change_taken_as_resolved": "0.65 eV"}}, "failed": {"barrier for electrons": "an error in a change of 1.63 eV, against a bar of 0.50 and 1.60 for predicting no change"}}, "known_limit": "Against 12 measured cases on GaN and SiC, ten of this method's conduction edges were within about 0.8 eV, as often high as low. MgO's was about 3 eV too low, and that of an oxide of Al and Ti 1.5 eV too high. So a change in the barrier for electrons between insulators was no better than predicting none.", "caveats": ["By our own rule, a cell is partly crystallised if its cations' strongest Bragg peak is over half a perfect crystal's. Glassy ones have 0.15 to 0.4 of it, and some lie between.", "The hybrid's gaps of these glasses can miss those of real films by about 2 eV either way. Silica's is 9.9 eV against a measured 8.9 (Afanas'ev and Stesmans, 2000), and MgO's barriers on GaN are 2.3 eV for holes and 0.1 for electrons, against a measured 1.2 and 2.8 (Supardan and colleagues, 2019)."], "quench_ps": 14.1, "partly_crystallised": false, "strongest_bragg_peak_of_the_cations": 0.229, "barriers_ev": {"electrons": -1.469, "holes": 1.929}, "r2scan_gap_at_one_k_point_ev": 1.426, "largest_force_left_ev_angstrom": 0.18, "structure_from_learned_potential": {"lattice_angstrom": [[9.228, 5.328, 0.0], [-9.228, 5.328, 0.0], [0.0, 0.0, 46.222]], "sites_fractional": [["Si", 0.9966, 0.4987, 0.5932], ["Si", 0.1623, 0.8343, 0.5945], ["Si", 0.0024, 0.0004, 0.5943], ["Si", 0.1625, 0.3315, 0.5928], ["Si", 0.3354, 0.6721, 0.5943], ["Si", 0.3313, 0.169, 0.5924], ["Si", 0.5007, 0.5017, 0.5925], ["Si", 0.663, 0.8347, 0.5937], ["Si", 0.5018, 0.0032, 0.5942], ["Si", 0.6668, 0.3352, 0.5925], ["Si", 0.8318, 0.666, 0.5928], ["Si", 0.8321, 0.171, 0.5944], ["C", 0.1654, 0.6676, 0.5808], ["C", 0.3323, 0.0003, 0.5807], ["C", 0.1649, 0.1667, 0.5788], ["C", 0.3321, 0.5019, 0.5805], ["C", 0.4995, 0.8365, 0.5794], ["C", 0.5, 0.3344, 0.579], ["C", 0.6667, 0.6697, 0.5795], ["C", 0.8336, 0.0023, 0.5815], ["C", 0.666, 0.1682, 0.5796], ["C", 0.8326, 0.5007, 0.5791], ["C", 0.9979, 0.8334, 0.5795], ["C", 0.998, 0.3343, 0.5792], ["Si", 0.1665, 0.6668, 0.5392], ["Si", 0.3331, 0.9997, 0.5391], ["Si", 0.166, 0.1664, 0.5384], ["Si", 0.333, 0.5005, 0.539], ["Si", 0.4998, 0.8339, 0.5387], ["Si", 0.5, 0.3334, 0.5383], ["Si", 0.6668, 0.6675, 0.5386], ["Si", 0.8335, 0.0006, 0.5394], ["Si", 0.6665, 0.1667, 0.5387], ["Si", 0.8333, 0.5001, 0.5383], ["Si", 0.9997, 0.8335, 0.5387], ["Si", 0.9994, 0.3333, 0.5386], ["C", 0.1667, 0.5, 0.5249], ["C", 0.3333, 0.8333, 0.5249], ["C", 0.1667, 1.0, 0.5249], ["C", 0.3333, 0.3333, 0.5249], ["C", 0.5, 0.6667, 0.5249], ["C", 0.5, 0.1667, 0.5249], ["C", 0.6667, 0.5, 0.5249], ["C", 0.8333, 0.8333, 0.5249], ["C", 0.6667, 1.0, 0.5249], ["C", 0.8333, 0.3333, 0.5249], ["C", 0.0, 0.6667, 0.5249], ["C", 0.0, 0.1667, 0.5249], ["Si", 0.1667, 0.5, 0.4839], ["Si", 0.3333, 0.8333, 0.4839], ["Si", 0.1667, 1.0, 0.4839], ["Si", 0.3333, 0.3333, 0.4839], ["Si", 0.5, 0.6667, 0.4839], ["Si", 0.5, 0.1667, 0.4839], ["Si", 0.6667, 0.5, 0.4839], ["Si", 0.8333, 0.8333, 0.4839], ["Si", 0.6667, 1.0, 0.4839], ["Si", 0.8333, 0.3333, 0.4839], ["Si", 0.0, 0.6667, 0.4839], ["Si", 0.0, 0.1667, 0.4839], ["C", 0.1667, 0.6667, 0.4703], ["C", 0.3333, 0.0, 0.4703], ["C", 0.1667, 0.1667, 0.4703], ["C", 0.3333, 0.5, 0.4703], ["C", 0.5, 0.8333, 0.4703], ["C", 0.5, 0.3333, 0.4703], ["C", 0.6667, 0.6667, 0.4703], ["C", 0.8333, 0.0, 0.4703], ["C", 0.6667, 0.1667, 0.4703], ["C", 0.8333, 0.5, 0.4703], ["C", 0.0, 0.8333, 0.4703], ["C", 0.0, 0.3333, 0.4703], ["Si", 0.1667, 0.6667, 0.4295], ["Si", 0.3333, 0.0, 0.4295], ["Si", 0.1667, 0.1667, 0.4295], ["Si", 0.3333, 0.5, 0.4295], ["Si", 0.5, 0.8333, 0.4295], ["Si", 0.5, 0.3333, 0.4295], ["Si", 0.6667, 0.6667, 0.4295], ["Si", 0.8333, 0.0, 0.4295], ["Si", 0.6667, 0.1667, 0.4295], ["Si", 0.8333, 0.5, 0.4295], ["Si", 0.0, 0.8333, 0.4295], ["Si", 0.0, 0.3333, 0.4295], ["C", 1.0, 0.5, 0.416], ["C", 0.1667, 0.8333, 0.416], ["C", 0.0, 0.0, 0.416], ["C", 0.1667, 0.3333, 0.416], ["C", 0.3333, 0.6667, 0.416], ["C", 0.3333, 0.1667, 0.416], ["C", 0.5, 0.5, 0.416], ["C", 0.6667, 0.8333, 0.416], ["C", 0.5, 1.0, 0.416], ["C", 0.6667, 0.3333, 0.416], ["C", 0.8333, 0.6667, 0.416], ["C", 0.8333, 0.1667, 0.416], ["Si", 1.0, 0.5, 0.375], ["Si", 0.1667, 0.8333, 0.375], ["Si", 0.0, 0.0, 0.375], ["Si", 0.1667, 0.3333, 0.375], ["Si", 0.3333, 0.6667, 0.375], ["Si", 0.3333, 0.1667, 0.375], ["Si", 0.5, 0.5, 0.375], ["Si", 0.6667, 0.8333, 0.375], ["Si", 0.5, 1.0, 0.375], ["Si", 0.6667, 0.3333, 0.375], ["Si", 0.8333, 0.6667, 0.375], ["Si", 0.8333, 0.1667, 0.375], ["C", 0.1667, 0.6667, 0.3613], ["C", 0.3333, 0.0, 0.3613], ["C", 0.1667, 0.1667, 0.3613], ["C", 0.3333, 0.5, 0.3613], ["C", 0.5, 0.8333, 0.3613], ["C", 0.5, 0.3333, 0.3613], ["C", 0.6667, 0.6667, 0.3613], ["C", 0.8333, 0.0, 0.3613], ["C", 0.6667, 0.1667, 0.3613], ["C", 0.8333, 0.5, 0.3613], ["C", 0.0, 0.8333, 0.3613], ["C", 0.0, 0.3333, 0.3613], ["H", 0.1667, 0.6667, 0.3382], ["H", 0.3333, 0.0, 0.3382], ["H", 0.1667, 0.1667, 0.3382], ["H", 0.3333, 0.5, 0.3382], ["H", 0.5, 0.8333, 0.3382], ["H", 0.5, 0.3333, 0.3382], ["H", 0.6667, 0.6667, 0.3382], ["H", 0.8333, 0.0, 0.3382], ["H", 0.6667, 0.1667, 0.3382], ["H", 0.8333, 0.5, 0.3382], ["H", 0.0, 0.8333, 0.3382], ["H", 0.0, 0.3333, 0.3382], ["Si", 0.9939, 0.4993, 0.9992], ["Si", 0.1641, 0.8291, 0.0013], ["Si", 0.0043, 0.0004, 0.9989], ["Si", 0.1655, 0.3379, 0.9978], ["Si", 0.3305, 0.6651, 0.0018], ["Si", 0.332, 0.1671, 0.9997], ["Si", 0.495, 0.499, 0.999], ["Si", 0.6671, 0.8351, 0.0004], ["Si", 0.4978, 0.001, 0.9987], ["Si", 0.6635, 0.338, 0.9986], ["Si", 0.8322, 0.6695, 1.0], ["Si", 0.8335, 0.1681, 0.9987], ["C", 0.163, 0.6632, 0.0141], ["C", 0.3322, 0.0004, 0.0136], ["C", 0.1658, 0.1698, 0.0123], ["C", 0.3308, 0.4987, 0.0137], ["C", 0.4994, 0.8351, 0.0136], ["C", 0.4973, 0.3345, 0.0131], ["C", 0.6626, 0.666, 0.0131], ["C", 0.8361, 0.002, 0.0123], ["C", 0.6665, 0.1694, 0.0118], ["C", 0.8296, 0.5014, 0.0134], ["C", 0.9994, 0.8348, 0.0141], ["C", 0.998, 0.3332, 0.0126], ["Si", 0.1657, 0.6657, 0.0547], ["Si", 0.3335, 0.0003, 0.0543], ["Si", 0.1664, 0.1674, 0.0538], ["Si", 0.3327, 0.4991, 0.0544], ["Si", 0.5, 0.834, 0.0544], ["Si", 0.4997, 0.3337, 0.0541], ["Si", 0.6655, 0.6661, 0.0541], ["Si", 0.8344, 0.0007, 0.054], ["Si", 0.6668, 0.1675, 0.0536], ["Si", 0.8325, 0.5001, 0.0541], ["Si", 0.9999, 0.8339, 0.0546], ["Si", 0.9997, 0.3332, 0.0538], ["C", 0.1667, 0.5, 0.068], ["C", 0.3333, 0.8333, 0.068], ["C", 0.1667, 1.0, 0.068], ["C", 0.3333, 0.3333, 0.068], ["C", 0.5, 0.6667, 0.068], ["C", 0.5, 0.1667, 0.068], ["C", 0.6667, 0.5, 0.068], ["C", 0.8333, 0.8333, 0.068], ["C", 0.6667, 1.0, 0.068], ["C", 0.8333, 0.3333, 0.068], ["C", 0.0, 0.6667, 0.068], ["C", 0.0, 0.1667, 0.068], ["Si", 0.1667, 0.5, 0.1089], ["Si", 0.3333, 0.8333, 0.1089], ["Si", 0.1667, 1.0, 0.1089], ["Si", 0.3333, 0.3333, 0.1089], ["Si", 0.5, 0.6667, 0.1089], ["Si", 0.5, 0.1667, 0.1089], ["Si", 0.6667, 0.5, 0.1089], ["Si", 0.8333, 0.8333, 0.1089], ["Si", 0.6667, 1.0, 0.1089], ["Si", 0.8333, 0.3333, 0.1089], ["Si", 0.0, 0.6667, 0.1089], ["Si", 0.0, 0.1667, 0.1089], ["C", 0.1667, 0.6667, 0.1226], ["C", 0.3333, 0.0, 0.1226], ["C", 0.1667, 0.1667, 0.1226], ["C", 0.3333, 0.5, 0.1226], ["C", 0.5, 0.8333, 0.1226], ["C", 0.5, 0.3333, 0.1226], ["C", 0.6667, 0.6667, 0.1226], ["C", 0.8333, 0.0, 0.1226], ["C", 0.6667, 0.1667, 0.1226], ["C", 0.8333, 0.5, 0.1226], ["C", 0.0, 0.8333, 0.1226], ["C", 0.0, 0.3333, 0.1226], ["Si", 0.1667, 0.6667, 0.1634], ["Si", 0.3333, 0.0, 0.1634], ["Si", 0.1667, 0.1667, 0.1634], ["Si", 0.3333, 0.5, 0.1634], ["Si", 0.5, 0.8333, 0.1634], ["Si", 0.5, 0.3333, 0.1634], ["Si", 0.6667, 0.6667, 0.1634], ["Si", 0.8333, 0.0, 0.1634], ["Si", 0.6667, 0.1667, 0.1634], ["Si", 0.8333, 0.5, 0.1634], ["Si", 0.0, 0.8333, 0.1634], ["Si", 0.0, 0.3333, 0.1634], ["C", 1.0, 0.5, 0.1769], ["C", 0.1667, 0.8333, 0.1769], ["C", 0.0, 0.0, 0.1769], ["C", 0.1667, 0.3333, 0.1769], ["C", 0.3333, 0.6667, 0.1769], ["C", 0.3333, 0.1667, 0.1769], ["C", 0.5, 0.5, 0.1769], ["C", 0.6667, 0.8333, 0.1769], ["C", 0.5, 1.0, 0.1769], ["C", 0.6667, 0.3333, 0.1769], ["C", 0.8333, 0.6667, 0.1769], ["C", 0.8333, 0.1667, 0.1769], ["Si", 1.0, 0.5, 0.2179], ["Si", 0.1667, 0.8333, 0.2179], ["Si", 0.0, 0.0, 0.2179], ["Si", 0.1667, 0.3333, 0.2179], ["Si", 0.3333, 0.6667, 0.2179], ["Si", 0.3333, 0.1667, 0.2179], ["Si", 0.5, 0.5, 0.2179], ["Si", 0.6667, 0.8333, 0.2179], ["Si", 0.5, 1.0, 0.2179], ["Si", 0.6667, 0.3333, 0.2179], ["Si", 0.8333, 0.6667, 0.2179], ["Si", 0.8333, 0.1667, 0.2179], ["C", 0.1667, 0.6667, 0.2315], ["C", 0.3333, 0.0, 0.2315], ["C", 0.1667, 0.1667, 0.2315], ["C", 0.3333, 0.5, 0.2315], ["C", 0.5, 0.8333, 0.2315], ["C", 0.5, 0.3333, 0.2315], ["C", 0.6667, 0.6667, 0.2315], ["C", 0.8333, 0.0, 0.2315], ["C", 0.6667, 0.1667, 0.2315], ["C", 0.8333, 0.5, 0.2315], ["C", 0.0, 0.8333, 0.2315], ["C", 0.0, 0.3333, 0.2315], ["H", 0.1667, 0.6667, 0.2547], ["H", 0.3333, 0.0, 0.2547], ["H", 0.1667, 0.1667, 0.2547], ["H", 0.3333, 0.5, 0.2547], ["H", 0.5, 0.8333, 0.2547], ["H", 0.5, 0.3333, 0.2547], ["H", 0.6667, 0.6667, 0.2547], ["H", 0.8333, 0.0, 0.2547], ["H", 0.6667, 0.1667, 0.2547], ["H", 0.8333, 0.5, 0.2547], ["H", 0.0, 0.8333, 0.2547], ["H", 0.0, 0.3333, 0.2547], ["N", 0.5436, 0.411, 0.8548], ["O", 0.1714, 0.7091, 0.7325], ["Ga", 0.1586, 0.5291, 0.7419], ["O", 0.7075, 0.3272, 0.8126], ["Ga", 0.6084, 0.132, 0.8265], ["Ga", 0.976, 0.836, 0.8298], ["In", 0.6137, 0.1699, 0.9357], ["O", 0.8383, 0.1662, 0.9617], ["O", 0.3525, 0.0395, 0.7297], ["O", 0.8284, 0.1897, 0.6297], ["Ga", 0.0191, 0.8547, 0.6603], ["Ga", 0.9694, 0.6271, 0.7167], ["O", 0.0257, 0.6126, 0.7903], ["Ga", 0.7853, 0.1403, 0.8831], ["Ga", 0.0179, 0.1961, 0.7578], ["O", 0.8014, 0.8196, 0.9096], ["Ga", 0.5055, 0.7138, 0.8201], ["In", 0.981, 0.3535, 0.9349], ["O", 0.9608, 0.4764, 0.85], ["Ga", 0.822, 0.6727, 0.9278], ["O", 0.557, 0.5933, 0.7484], ["In", 0.674, 0.6799, 0.6558], ["Ga", 0.8002, 0.2893, 0.7213], ["N", 0.2187, 0.4132, 0.8502], ["Ga", 0.8226, 0.9969, 0.8179], ["In", 0.7907, 0.4959, 0.8766], ["O", 0.7151, 0.5373, 0.7882], ["N", 0.3014, 0.6669, 0.8189], ["O", 0.9481, 0.6318, 0.9082], ["Ga", 0.4122, 0.0797, 0.7697], ["Ga", 0.5095, 0.8532, 0.6561], ["O", 0.0193, 0.9998, 0.9621], ["O", 0.4746, 0.2227, 0.9137], ["O", 0.0241, 0.0006, 0.6295], ["O", 0.5064, 0.68, 0.6822], ["O", 0.1611, 0.5295, 0.9178], ["O", 0.2364, 0.7268, 0.8783], ["Ga", 0.3718, 0.4308, 0.7501], ["Ga", 0.2, 0.9881, 0.9473], ["O", 0.3394, 0.6651, 0.9663], ["O", 0.346, 0.6932, 0.6298], ["O", 0.3303, 0.1843, 0.6276], ["Ga", 0.746, 0.7302, 0.7688], ["O", 0.9838, 0.4895, 0.6292], ["Ga", 0.5518, 0.4224, 0.8133], ["O", 0.3169, 0.5338, 0.7218], ["O", 0.1614, 0.8603, 0.8328], ["O", 0.2283, 0.9076, 0.7771], ["O", 0.7335, 0.8615, 0.7369], ["O", 0.8289, 0.6558, 0.6284], ["O", 0.4456, 0.5183, 0.8069], ["O", 0.4776, 0.8459, 0.7385], ["O", 0.3361, 0.3384, 0.6712], ["O", 0.6435, 0.8245, 0.6292], ["O", 0.367, 0.4188, 0.9084], ["Ga", 0.4888, 0.3307, 0.6487], ["Ga", 0.2915, 0.8325, 0.8064], ["Ga", 0.8805, 0.5215, 0.8164], ["O", 0.6605, 0.0053, 0.6783], ["In", 0.6601, 0.9912, 0.7657], ["O", 0.0171, 0.1833, 0.6756], ["Ga", 0.5553, 0.3452, 0.7044], ["O", 0.9562, 0.994, 0.8437], ["Ga", 0.1656, 0.5715, 0.853], ["O", 0.8311, 0.6847, 0.9657], ["O", 0.1676, 0.3568, 0.9619], ["O", 0.7121, 0.4142, 0.7284], ["O", 0.3518, 0.8293, 0.6797], ["O", 0.9061, 0.7172, 0.7416], ["O", 0.1646, 0.0286, 0.6795], ["Ga", 0.8296, 0.4998, 0.6558], ["O", 0.6653, 0.5188, 0.9111], ["O", 0.8661, 0.1628, 0.7308], ["Ga", 0.3171, 0.5187, 0.9369], ["O", 0.6666, 0.339, 0.6286], ["O", 0.7522, 0.0966, 0.8443], ["N", 0.9825, 0.6637, 0.6769], ["O", 0.5193, 0.2062, 0.6761], ["O", 0.886, 0.1274, 0.7879], ["Ga", 0.3212, 0.4953, 0.6817], ["In", 0.8579, 0.0103, 0.7001], ["Ga", 0.9922, 0.3192, 0.655], ["O", 0.9627, 0.1731, 0.9017], ["Ga", 0.247, 0.4642, 0.8078], ["O", 0.2515, 0.1267, 0.8716], ["N", 0.4883, 0.0005, 0.7983], ["O", 0.9695, 0.4578, 0.7307], ["Ga", 0.4966, 0.8302, 0.9486], ["N", 0.4932, 0.9913, 0.9614], ["O", 0.5372, 0.6876, 0.8611], ["Ga", 0.2304, 0.1085, 0.7159], ["O", 0.1576, 0.8218, 0.9664], ["O", 0.1476, 0.829, 0.6299], ["O", 0.7836, 0.2891, 0.9046], ["In", 0.2716, 0.9363, 0.8707], ["O", 0.8478, 0.6484, 0.8417], ["O", 0.6702, 0.9788, 0.9062], ["Ga", 0.3421, 0.8672, 0.7179], ["O", 0.5197, 0.0095, 0.6299], ["Ga", 0.0387, 0.7716, 0.7707], ["Ga", 0.1403, 0.6934, 0.914], ["In", 0.8519, 0.9981, 0.9364], ["O", 0.0747, 0.0897, 0.7359], ["O", 0.4657, 0.2774, 0.7811], ["O", 0.1412, 0.3131, 0.6278], ["In", 0.104, 0.194, 0.8662], ["O", 0.3269, 0.1613, 0.964], ["O", 0.931, 0.8391, 0.7912], ["O", 0.5127, 0.5005, 0.6277], ["O", 0.6502, 0.1849, 0.753], ["Ga", 0.5413, 0.7254, 0.7236], ["O", 0.4758, 0.4902, 0.963], ["O", 0.6467, 0.3415, 0.9632], ["In", 0.1696, 0.6755, 0.6566], ["O", 0.4955, 0.0961, 0.8609], ["N", 0.6699, 0.834, 0.7985], ["O", 0.8221, 0.324, 0.6775], ["Ga", 0.4167, 0.484, 0.8689], ["O", 0.9788, 0.4947, 0.9647], ["O", 0.4669, 0.7043, 0.9194], ["O", 0.6506, 0.4856, 0.6742], ["O", 0.6706, 0.8477, 0.9646], ["O", 0.1493, 0.4841, 0.6734], ["O", 0.8513, 0.8404, 0.6773], ["Ga", 0.6585, 0.159, 0.6578], ["Ga", 0.6657, 0.3594, 0.7682], ["Ga", 0.1623, 0.1719, 0.6535], ["O", 0.3869, 0.3013, 0.7249], ["Ga", 0.5053, 0.3892, 0.933], ["O", 0.2052, 0.899, 0.914], ["Ga", 0.4526, 0.2362, 0.8743], ["Ga", 0.622, 0.7867, 0.8946], ["N", 0.1849, 0.3922, 0.7689]]}, "structure_after_r2scan": {"lattice_angstrom": [[9.228, 5.328, 0.0], [-9.228, 5.328, 0.0], [0.0, 0.0, 46.222]], "sites_fractional": [["Si", 0.9967, 0.4979, 0.5929], ["Si", 0.1621, 0.8331, 0.5945], ["Si", 0.0033, 0.9997, 0.5942], ["Si", 0.1628, 0.3307, 0.5925], ["Si", 0.3355, 0.6714, 0.594], ["Si", 0.3315, 0.1684, 0.5924], ["Si", 0.5004, 0.5004, 0.5926], ["Si", 0.6629, 0.8338, 0.5936], ["Si", 0.5015, 0.0023, 0.5938], ["Si", 0.6668, 0.334, 0.5923], ["Si", 0.832, 0.665, 0.5925], ["Si", 0.8322, 0.1698, 0.594], ["C", 0.1655, 0.6669, 0.5807], ["C", 0.3319, 0.9996, 0.5809], ["C", 0.1654, 0.1662, 0.5788], ["C", 0.3324, 0.5013, 0.5806], ["C", 0.4996, 0.8358, 0.5793], ["C", 0.5001, 0.3336, 0.5791], ["C", 0.6665, 0.6687, 0.5796], ["C", 0.8339, 0.0013, 0.5816], ["C", 0.6659, 0.1674, 0.5794], ["C", 0.8325, 0.4997, 0.579], ["C", 0.9979, 0.8324, 0.5796], ["C", 0.9983, 0.3337, 0.5792], ["Si", 0.1665, 0.6666, 0.5391], ["Si", 0.3329, 0.9995, 0.5391], ["Si", 0.1661, 0.1662, 0.5384], ["Si", 0.3331, 0.5004, 0.539], ["Si", 0.4999, 0.8338, 0.5386], ["Si", 0.5, 0.3332, 0.5383], ["Si", 0.6668, 0.6673, 0.5386], ["Si", 0.8336, 0.0003, 0.5394], ["Si", 0.6664, 0.1665, 0.5386], ["Si", 0.8332, 0.4998, 0.5383], ["Si", 0.9997, 0.8333, 0.5387], ["Si", 0.9995, 0.3332, 0.5385], ["C", 0.1667, 0.5, 0.5249], ["C", 0.3333, 0.8333, 0.5249], ["C", 0.1667, 1.0, 0.5249], ["C", 0.3333, 0.3333, 0.5249], ["C", 0.5, 0.6667, 0.5249], ["C", 0.5, 0.1667, 0.5249], ["C", 0.6667, 0.5, 0.5249], ["C", 0.8333, 0.8333, 0.5249], ["C", 0.6667, 1.0, 0.5249], ["C", 0.8333, 0.3333, 0.5249], ["C", 0.0, 0.6667, 0.5249], ["C", 0.0, 0.1667, 0.5249], ["Si", 0.1667, 0.5, 0.4839], ["Si", 0.3333, 0.8333, 0.4839], ["Si", 0.1667, 1.0, 0.4839], ["Si", 0.3333, 0.3333, 0.4839], ["Si", 0.5, 0.6667, 0.4839], ["Si", 0.5, 0.1667, 0.4839], ["Si", 0.6667, 0.5, 0.4839], ["Si", 0.8333, 0.8333, 0.4839], ["Si", 0.6667, 1.0, 0.4839], ["Si", 0.8333, 0.3333, 0.4839], ["Si", 0.0, 0.6667, 0.4839], ["Si", 0.0, 0.1667, 0.4839], ["C", 0.1667, 0.6667, 0.4703], ["C", 0.3333, 0.0, 0.4703], ["C", 0.1667, 0.1667, 0.4703], ["C", 0.3333, 0.5, 0.4703], ["C", 0.5, 0.8333, 0.4703], ["C", 0.5, 0.3333, 0.4703], ["C", 0.6667, 0.6667, 0.4703], ["C", 0.8333, 0.0, 0.4703], ["C", 0.6667, 0.1667, 0.4703], ["C", 0.8333, 0.5, 0.4703], ["C", 0.0, 0.8333, 0.4703], ["C", 0.0, 0.3333, 0.4703], ["Si", 0.1667, 0.6667, 0.4295], ["Si", 0.3333, 0.0, 0.4295], ["Si", 0.1667, 0.1667, 0.4295], ["Si", 0.3333, 0.5, 0.4295], ["Si", 0.5, 0.8333, 0.4295], ["Si", 0.5, 0.3333, 0.4295], ["Si", 0.6667, 0.6667, 0.4295], ["Si", 0.8333, 0.0, 0.4295], ["Si", 0.6667, 0.1667, 0.4295], ["Si", 0.8333, 0.5, 0.4295], ["Si", 0.0, 0.8333, 0.4295], ["Si", 0.0, 0.3333, 0.4295], ["C", 1.0, 0.5, 0.416], ["C", 0.1667, 0.8333, 0.416], ["C", 0.0, 0.0, 0.416], ["C", 0.1667, 0.3333, 0.416], ["C", 0.3333, 0.6667, 0.416], ["C", 0.3333, 0.1667, 0.416], ["C", 0.5, 0.5, 0.416], ["C", 0.6667, 0.8333, 0.416], ["C", 0.5, 1.0, 0.416], ["C", 0.6667, 0.3333, 0.416], ["C", 0.8333, 0.6667, 0.416], ["C", 0.8333, 0.1667, 0.416], ["Si", 1.0, 0.5, 0.375], ["Si", 0.1667, 0.8333, 0.375], ["Si", 0.0, 0.0, 0.375], ["Si", 0.1667, 0.3333, 0.375], ["Si", 0.3333, 0.6667, 0.375], ["Si", 0.3333, 0.1667, 0.375], ["Si", 0.5, 0.5, 0.375], ["Si", 0.6667, 0.8333, 0.375], ["Si", 0.5, 1.0, 0.375], ["Si", 0.6667, 0.3333, 0.375], ["Si", 0.8333, 0.6667, 0.375], ["Si", 0.8333, 0.1667, 0.375], ["C", 0.1667, 0.6667, 0.3613], ["C", 0.3333, 0.0, 0.3613], ["C", 0.1667, 0.1667, 0.3613], ["C", 0.3333, 0.5, 0.3613], ["C", 0.5, 0.8333, 0.3613], ["C", 0.5, 0.3333, 0.3613], ["C", 0.6667, 0.6667, 0.3613], ["C", 0.8333, 0.0, 0.3613], ["C", 0.6667, 0.1667, 0.3613], ["C", 0.8333, 0.5, 0.3613], ["C", 0.0, 0.8333, 0.3613], ["C", 0.0, 0.3333, 0.3613], ["H", 0.1667, 0.6667, 0.3382], ["H", 0.3333, 0.0, 0.3382], ["H", 0.1667, 0.1667, 0.3382], ["H", 0.3333, 0.5, 0.3382], ["H", 0.5, 0.8333, 0.3382], ["H", 0.5, 0.3333, 0.3382], ["H", 0.6667, 0.6667, 0.3382], ["H", 0.8333, 0.0, 0.3382], ["H", 0.6667, 0.1667, 0.3382], ["H", 0.8333, 0.5, 0.3382], ["H", 0.0, 0.8333, 0.3382], ["H", 0.0, 0.3333, 0.3382], ["Si", 0.9964, 0.4992, 0.9984], ["Si", 0.1636, 0.8321, 0.0003], ["Si", 0.0027, 0.0019, 0.9993], ["Si", 0.1688, 0.3359, 0.9986], ["Si", 0.3307, 0.6646, 0.0013], ["Si", 0.333, 0.1672, 0.9994], ["Si", 0.4978, 0.4994, 0.9993], ["Si", 0.668, 0.8355, 0.0007], ["Si", 0.4987, 0.0002, 0.9998], ["Si", 0.6648, 0.3376, 0.9994], ["Si", 0.8343, 0.6702, 0.9997], ["Si", 0.8344, 0.1673, 0.9992], ["C", 0.1639, 0.6648, 0.0133], ["C", 0.3331, 0.0006, 0.0135], ["C", 0.168, 0.1694, 0.0128], ["C", 0.333, 0.4996, 0.0136], ["C", 0.4994, 0.8341, 0.0136], ["C", 0.4986, 0.3345, 0.0133], ["C", 0.6647, 0.6667, 0.0129], ["C", 0.8346, 0.002, 0.0131], ["C", 0.6674, 0.1689, 0.012], ["C", 0.8321, 0.5015, 0.013], ["C", 0.9997, 0.835, 0.0139], ["C", 1.0, 0.333, 0.0123], ["Si", 0.1656, 0.6659, 0.0542], ["Si", 0.3333, 0.0001, 0.0543], ["Si", 0.167, 0.1672, 0.054], ["Si", 0.3332, 0.4993, 0.0544], ["Si", 0.4997, 0.8335, 0.0546], ["Si", 0.4997, 0.3337, 0.0542], ["Si", 0.666, 0.6663, 0.0541], ["Si", 0.834, 0.0006, 0.0543], ["Si", 0.667, 0.1672, 0.0539], ["Si", 0.8332, 0.5004, 0.054], ["Si", 0.9999, 0.8337, 0.0544], ["Si", 0.0001, 0.333, 0.0538], ["C", 0.1667, 0.5, 0.068], ["C", 0.3333, 0.8333, 0.068], ["C", 0.1667, 1.0, 0.068], ["C", 0.3333, 0.3333, 0.068], ["C", 0.5, 0.6667, 0.068], ["C", 0.5, 0.1667, 0.068], ["C", 0.6667, 0.5, 0.068], ["C", 0.8333, 0.8333, 0.068], ["C", 0.6667, 1.0, 0.068], ["C", 0.8333, 0.3333, 0.068], ["C", 0.0, 0.6667, 0.068], ["C", 0.0, 0.1667, 0.068], ["Si", 0.1667, 0.5, 0.1089], ["Si", 0.3333, 0.8333, 0.1089], ["Si", 0.1667, 1.0, 0.1089], ["Si", 0.3333, 0.3333, 0.1089], ["Si", 0.5, 0.6667, 0.1089], ["Si", 0.5, 0.1667, 0.1089], ["Si", 0.6667, 0.5, 0.1089], ["Si", 0.8333, 0.8333, 0.1089], ["Si", 0.6667, 1.0, 0.1089], ["Si", 0.8333, 0.3333, 0.1089], ["Si", 0.0, 0.6667, 0.1089], ["Si", 0.0, 0.1667, 0.1089], ["C", 0.1667, 0.6667, 0.1226], ["C", 0.3333, 0.0, 0.1226], ["C", 0.1667, 0.1667, 0.1226], ["C", 0.3333, 0.5, 0.1226], ["C", 0.5, 0.8333, 0.1226], ["C", 0.5, 0.3333, 0.1226], ["C", 0.6667, 0.6667, 0.1226], ["C", 0.8333, 0.0, 0.1226], ["C", 0.6667, 0.1667, 0.1226], ["C", 0.8333, 0.5, 0.1226], ["C", 0.0, 0.8333, 0.1226], ["C", 0.0, 0.3333, 0.1226], ["Si", 0.1667, 0.6667, 0.1634], ["Si", 0.3333, 0.0, 0.1634], ["Si", 0.1667, 0.1667, 0.1634], ["Si", 0.3333, 0.5, 0.1634], ["Si", 0.5, 0.8333, 0.1634], ["Si", 0.5, 0.3333, 0.1634], ["Si", 0.6667, 0.6667, 0.1634], ["Si", 0.8333, 0.0, 0.1634], ["Si", 0.6667, 0.1667, 0.1634], ["Si", 0.8333, 0.5, 0.1634], ["Si", 0.0, 0.8333, 0.1634], ["Si", 0.0, 0.3333, 0.1634], ["C", 1.0, 0.5, 0.1769], ["C", 0.1667, 0.8333, 0.1769], ["C", 0.0, 0.0, 0.1769], ["C", 0.1667, 0.3333, 0.1769], ["C", 0.3333, 0.6667, 0.1769], ["C", 0.3333, 0.1667, 0.1769], ["C", 0.5, 0.5, 0.1769], ["C", 0.6667, 0.8333, 0.1769], ["C", 0.5, 1.0, 0.1769], ["C", 0.6667, 0.3333, 0.1769], ["C", 0.8333, 0.6667, 0.1769], ["C", 0.8333, 0.1667, 0.1769], ["Si", 1.0, 0.5, 0.2179], ["Si", 0.1667, 0.8333, 0.2179], ["Si", 0.0, 0.0, 0.2179], ["Si", 0.1667, 0.3333, 0.2179], ["Si", 0.3333, 0.6667, 0.2179], ["Si", 0.3333, 0.1667, 0.2179], ["Si", 0.5, 0.5, 0.2179], ["Si", 0.6667, 0.8333, 0.2179], ["Si", 0.5, 1.0, 0.2179], ["Si", 0.6667, 0.3333, 0.2179], ["Si", 0.8333, 0.6667, 0.2179], ["Si", 0.8333, 0.1667, 0.2179], ["C", 0.1667, 0.6667, 0.2315], ["C", 0.3333, 0.0, 0.2315], ["C", 0.1667, 0.1667, 0.2315], ["C", 0.3333, 0.5, 0.2315], ["C", 0.5, 0.8333, 0.2315], ["C", 0.5, 0.3333, 0.2315], ["C", 0.6667, 0.6667, 0.2315], ["C", 0.8333, 0.0, 0.2315], ["C", 0.6667, 0.1667, 0.2315], ["C", 0.8333, 0.5, 0.2315], ["C", 0.0, 0.8333, 0.2315], ["C", 0.0, 0.3333, 0.2315], ["H", 0.1667, 0.6667, 0.2547], ["H", 0.3333, 0.0, 0.2547], ["H", 0.1667, 0.1667, 0.2547], ["H", 0.3333, 0.5, 0.2547], ["H", 0.5, 0.8333, 0.2547], ["H", 0.5, 0.3333, 0.2547], ["H", 0.6667, 0.6667, 0.2547], ["H", 0.8333, 0.0, 0.2547], ["H", 0.6667, 0.1667, 0.2547], ["H", 0.8333, 0.5, 0.2547], ["H", 0.0, 0.8333, 0.2547], ["H", 0.0, 0.3333, 0.2547], ["N", 0.5611, 0.393, 0.8555], ["O", 0.1684, 0.7073, 0.7339], ["Ga", 0.1612, 0.5259, 0.7444], ["O", 0.7333, 0.3117, 0.8118], ["Ga", 0.6321, 0.118, 0.8259], ["Ga", 0.9993, 0.818, 0.8309], ["In", 0.6532, 0.1767, 0.9373], ["O", 0.8333, 0.165, 0.9614], ["O", 0.3668, 0.0338, 0.7307], ["O", 0.8283, 0.1885, 0.6294], ["Ga", 0.022, 0.853, 0.6604], ["Ga", 0.9627, 0.615, 0.7167], ["O", 0.0409, 0.5947, 0.7891], ["Ga", 0.8061, 0.1302, 0.8822], ["Ga", 0.0344, 0.185, 0.7573], ["O", 0.8051, 0.8012, 0.9096], ["Ga", 0.5228, 0.6936, 0.82], ["In", 0.0031, 0.344, 0.9367], ["O", 0.9805, 0.4526, 0.8499], ["Ga", 0.8415, 0.6627, 0.9278], ["O", 0.5664, 0.592, 0.748], ["In", 0.6733, 0.6762, 0.6552], ["Ga", 0.8186, 0.282, 0.7204], ["N", 0.2392, 0.3916, 0.8503], ["Ga", 0.8451, 0.977, 0.8167], ["In", 0.8162, 0.4822, 0.8779], ["O", 0.7227, 0.5163, 0.7884], ["N", 0.3197, 0.6478, 0.8183], ["O", 0.9788, 0.6426, 0.9067], ["Ga", 0.4179, 0.0616, 0.771], ["Ga", 0.5066, 0.8518, 0.6548], ["O", 0.01, 0.0123, 0.9643], ["O", 0.4912, 0.2022, 0.9155], ["O", 0.0286, 0.9993, 0.6294], ["O", 0.5073, 0.6737, 0.6823], ["O", 0.1781, 0.5118, 0.917], ["O", 0.2516, 0.7025, 0.8761], ["Ga", 0.3783, 0.4302, 0.7483], ["Ga", 0.3168, 0.9942, 0.9474], ["O", 0.3426, 0.6633, 0.9656], ["O", 0.346, 0.6936, 0.6297], ["O", 0.3319, 0.1839, 0.6278], ["Ga", 0.7542, 0.7001, 0.7712], ["O", 0.984, 0.4884, 0.6291], ["Ga", 0.5651, 0.4008, 0.8141], ["O", 0.3155, 0.5284, 0.722], ["O", 0.1848, 0.8452, 0.8337], ["O", 0.2417, 0.8919, 0.7789], ["O", 0.7358, 0.8708, 0.733], ["O", 0.8291, 0.653, 0.6283], ["O", 0.4622, 0.4987, 0.8069], ["O", 0.471, 0.8264, 0.7405], ["O", 0.3358, 0.3346, 0.6718], ["O", 0.6424, 0.8225, 0.6292], ["O", 0.3921, 0.4114, 0.9092], ["Ga", 0.4893, 0.3291, 0.6491], ["Ga", 0.3097, 0.8138, 0.8067], ["Ga", 0.904, 0.501, 0.8168], ["O", 0.657, 0.0041, 0.6774], ["In", 0.6693, 0.9742, 0.7657], ["O", 0.017, 0.1773, 0.6739], ["Ga", 0.5685, 0.3446, 0.7044], ["O", 0.979, 0.9784, 0.8432], ["Ga", 0.1842, 0.5462, 0.8526], ["O", 0.8329, 0.6838, 0.9653], ["O", 0.1781, 0.3534, 0.9626], ["O", 0.7217, 0.4047, 0.7286], ["O", 0.3521, 0.8223, 0.6803], ["O", 0.9046, 0.7041, 0.7436], ["O", 0.1678, 0.026, 0.6804], ["Ga", 0.8326, 0.5006, 0.6548], ["O", 0.6903, 0.4956, 0.9129], ["O", 0.907, 0.1728, 0.7279], ["Ga", 0.3379, 0.5114, 0.9376], ["O", 0.6675, 0.3366, 0.6287], ["O", 0.7721, 0.0779, 0.8437], ["N", 0.9829, 0.6602, 0.6773], ["O", 0.5218, 0.2044, 0.676], ["O", 0.8965, 0.1051, 0.7865], ["Ga", 0.3211, 0.4923, 0.682], ["In", 0.8472, 0.0073, 0.6962], ["Ga", 0.9951, 0.3163, 0.654], ["O", 0.978, 0.1574, 0.9011], ["Ga", 0.2649, 0.445, 0.8077], ["O", 0.2713, 0.1042, 0.8732], ["N", 0.5069, 0.9858, 0.798], ["O", 0.9771, 0.4551, 0.731], ["Ga", 0.4966, 0.8271, 0.9479], ["N", 0.4917, 0.9928, 0.9609], ["O", 0.5527, 0.6714, 0.8613], ["Ga", 0.2465, 0.1055, 0.7164], ["O", 0.167, 0.8371, 0.9654], ["O", 0.1465, 0.8249, 0.6301], ["O", 0.808, 0.2842, 0.903], ["In", 0.3041, 0.9193, 0.8706], ["O", 0.8715, 0.6272, 0.8421], ["O", 0.6843, 0.9721, 0.906], ["Ga", 0.3451, 0.8571, 0.7187], ["O", 0.5192, 0.0088, 0.6296], ["Ga", 0.0537, 0.7575, 0.77], ["Ga", 0.1651, 0.6781, 0.9125], ["In", 0.8554, 0.9811, 0.9363], ["O", 0.1158, 0.0844, 0.7434], ["O", 0.484, 0.2549, 0.783], ["O", 0.1424, 0.3116, 0.6275], ["In", 0.1242, 0.1729, 0.8673], ["O", 0.3407, 0.1641, 0.9637], ["O", 0.9455, 0.8168, 0.7932], ["O", 0.5127, 0.4976, 0.628], ["O", 0.6804, 0.1767, 0.752], ["Ga", 0.5492, 0.723, 0.723], ["O", 0.4829, 0.4873, 0.9629], ["O", 0.6502, 0.3365, 0.9636], ["In", 0.1692, 0.6717, 0.6566], ["O", 0.5221, 0.0864, 0.8605], ["N", 0.6864, 0.8137, 0.7979], ["O", 0.8264, 0.3187, 0.6776], ["Ga", 0.4361, 0.4671, 0.8694], ["O", 0.9855, 0.4904, 0.9635], ["O", 0.4753, 0.6998, 0.9192], ["O", 0.6556, 0.4843, 0.6743], ["O", 0.6679, 0.8504, 0.9648], ["O", 0.1503, 0.4804, 0.673], ["O", 0.8524, 0.837, 0.6762], ["Ga", 0.6602, 0.1606, 0.6566], ["Ga", 0.6805, 0.3406, 0.7681], ["Ga", 0.1658, 0.1691, 0.6532], ["O", 0.4018, 0.3005, 0.7253], ["Ga", 0.522, 0.3745, 0.9354], ["O", 0.2851, 0.8819, 0.9149], ["Ga", 0.4728, 0.2199, 0.8759], ["Ga", 0.6308, 0.7756, 0.8948], ["N", 0.1959, 0.3858, 0.7691]]}, "definitions": "The barrier for holes is the channel's valence edge less the insulator's, and that for electrons is the insulator's conduction edge less the channel's. By our own rule, the glass's valence edge passes over one filled level for every 20 anions, which in oxides usually puts it 0.2 to 0.7 eV under the highest, and with nitrogen can put it further. Its conduction edge passes over up to as many empty levels that are spread over fewer than ten atoms.", "run_times": ["r²SCAN and HSE06 on the channel's crystal (8 atoms): 8 s on 16 vCPUs (Intel Xeon).", "melt, quench and vibrations of the glass with PET-MAD, 6 runs (124 atoms): 2,770 to 3,298 s each on 4 vCPUs (AMD EPYC).", "r²SCAN relaxation of the glass in the DFT code, 6 runs (124 atoms): 160 to 546 s each on 16 vCPUs (AMD EPYC, Intel Xeon).", "levels of the glass in the DFT code, once with HSE06 and twice with dielectric-dependent PBE0, 6 runs (124 atoms): 528 to 2,396 s each on 16 vCPUs (AMD EPYC, Intel Xeon).", "melt and quench of the insulator on the channel with PET-MAD, 10 runs (301 atoms): 838 to 1,819 s each on 16 vCPUs (AMD EPYC, Intel Xeon).", "r²SCAN relaxation of the stack in the DFT code, 10 runs (397 atoms): 209 to 415 s each on 16 vCPUs (AMD EPYC, Intel Xeon)."]}